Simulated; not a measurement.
{"formula": "FePt5Cu4", "space_group": "P4/mmm", "property": "Bader charges", "method": {"name": "r²SCAN, with Bader's analysis of the density", "program": "our DFT code", "known_error": "In our tests on over 100 crystals, our DFT code's and VASP's mean charges of an element differed by 0.01 e in the median, and by about 0.3 e at most, in perchlorates, where our DFT code's match a calculation with all the electrons."}, "notes": ["Sites are numbered by element in the order of the structure's list, and are given only where an element's atoms differ by 0.05 e or more.", "A Bader charge is not an oxidation state: in a salt it's usually smaller, and in an alloy it also counts how the atoms share the space.", "Our own script averages the atoms' charges, and gives any maximum of the density on a bond between two like atoms of a non-metal or metalloid to those atoms.", "Electrons between the atoms, as in an electride, count as an atom's unless the density has a maximum there.", "The values leave out spin–orbit coupling.", "The remaining notes are on the crystal's structure and ground state.", "r²SCAN puts the magnetic metals Cr, Fe and Co too low in energy beside many of their compounds, so one that has been made can seem unstable, most of all where that element is among its competing phases.", "r²SCAN can give a metal moments that are too large, or that the real one lacks, and can choose the wrong order."], "values": {"mean_charges_e": {"Fe": 0.86, "Pt": -0.49, "Cu": 0.4}, "charges_of_unlike_sites_e": {"Pt1": -0.41, "Pt2": -0.6, "Pt3": -0.42}, "mean_basin_volumes_Å3": {"Fe": 9.7, "Pt": 17.1, "Cu": 10.1}}, "structure": {"cell": {"a": 2.758, "c": 17.82}, "sites": [["Fe", "1a", 0, 0, 0], ["Pt", "1d", 0.5, 0.5, 0.5], ["Pt", "2h", 0.5, 0.5, 0.1005], ["Pt", "2h", 0.5, 0.5, 0.301], ["Cu", "2g", 0, 0, 0.2023], ["Cu", "2g", 0, 0, 0.4006]], "relaxed_in": "r²SCAN", "starting_structure": "a calculated one from the Alexandria database"}, "ground_state": {"method": "r²SCAN", "program": "our DFT code", "energy_above_hull_meV_per_atom": 31, "magnetic_order": "antiferromagnetic"}, "run_times": {"this_property": ["Our DFT code, r²SCAN single point with Bader charges (20 atoms, 324 k-points, spin-polarised): 66 s on 16 vCPUs (AMD EPYC)."]}}